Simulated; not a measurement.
{"title": "Selective deposition: the packing of a layer of Si(nPr)(OMe)₃ [trimethoxy(propyl)silane] on Cu₂O(100) with 5.6 bridging OH per nm² (a model of copper's native oxide)", "series": [{"series": "Selective deposition: a layer of Si(nPr)(OMe)₃ [trimethoxy(propyl)silane] on each surface", "what_changes": "the surface"}, {"series": "Selective deposition: a layer of each inhibitor on Cu₂O(100) with 5.6 bridging OH per nm² (a model of copper's native oxide)", "what_changes": "the inhibitor"}], "layer": "a layer of SiC₅H₁₃O₂ from Si(nPr)(OMe)₃, held by Si–O bonds, in place of some of the face's H", "equation": "Si(nPr)(OMe)₃ + H* → SiC₅H₁₃O₂* + CH₄O", "notation": "A star marks what is bound to the surface.", "method": {"slab": "The slab was cut from the bulk crystal, with 4 planes of Cu, and an H on each outer O of both sides, so that every Cu is Cu(I) with two bonds. The whole slab was relaxed, and its lower half then held. Three anneals of 1.5 ps from 550 K in r²SCAN+rVV10 found no lower form. For this record DFT relaxed all but the 56 held atoms of the slab's 120 (Cu₆₄H₁₆O₄₀), in a periodic cell of 11.96 by 11.96 Å at 90° (1.43 nm²) that is 30 Å high.", "dft": "Plane-wave PAW DFT, with a cutoff of 540 eV (around which the plane waves fade out), the Γ point alone, Gaussian smearing of 0.01 eV and a dipole correction. Each gas is one molecule in a box, at the same cutoff. Structures were converged on r²SCAN+rVV10's own forces, nearly always to 0.04 eV/Å, and to 0.1 unless a doubt says otherwise, by our optimiser, in which a learned potential only chooses the next point. Each energy is then a single point with a search for lower electronic states, magnetic ones included. The values in HSE06-D3(BJ), optB88-vdW and rev-vdW-DF2 are such single points on r²SCAN+rVV10's structures, and not those methods' own minima or saddles.", "form": "Its form is the product of a first reaction on the clean face: exchange of its OMe with the face's O–H. Our rule on r²SCAN+rVV10's rates picked it as the likeliest to last, of the forms that were calculated.", "search": "Molecules were added one at a time, from 333 starts in all, which the potential PET-MAD (PET-MAD-S 1.6, learned from r²SCAN without spin), with D3(BJ) added, relaxed and ranked. In that search each took the lowest site that was left, and the earlier ones kept theirs, though DFT may have preferred other sites at each coverage. The best were also annealed from 450 K with a second learned potential. At each listed coverage DFT took a few steps from the best few of each search, and relaxed the lowest. A lower packing may exist."}, "known_errors": ["This method's transition states missed our check against measurements: r²SCAN+rVV10 put 18 of 19, mostly of small molecules on silicon and metals, lower against the gas than experiments do, and was off by 0.38 eV on average (76% of their mean size, or 3.7 decades in a rate at 250 °C), and rev-vdW-DF2 by 0.30 eV (59%). A second check judged r²SCAN+rVV10's mean errors by pass marks that we fixed beforehand. Its measurements are mostly of small molecules, and its desorptions mostly of weakly bound ones, near 200 K. The 55 free-energy barriers to desorption from metals were 22% off, mostly too high, which passes, but is no better than guessing one value for all (rev-vdW-DF2 was 30% off, mostly too low, and misses). Without Au and Ag r²SCAN+rVV10's error is 32%, which would miss. The 31 on bare oxides and graphite were 18% off, which passes (rev-vdW-DF2 was 29% off, and misses). The 20 prefactors of desorption were 1.5 decades off, mostly too high, which only just passes, but is no better than guessing one value for all. The 16 free-energy barriers to a first reaction on metals were 26% off, mostly too low, which misses (rev-vdW-DF2 was 26% off, mostly too low, and misses). The 14 free-energy barriers to a layer's decomposition on metals were 51% off, mostly too high, which misses, and is no better than guessing one value for all (rev-vdW-DF2 was 50% off, and misses). The worst was four times too high, in a perfect layer that left its fragments no free site, and 3 more layers gave no value. The 10 chances that a precursor reacts at a collision were 4.2 decades off, too high in 8, which misses, and is no better than guessing one value for all (rev-vdW-DF2 was 4.0 decades off, too high in 8, and misses). About half of those references are our estimates from the dose that saturates a face, whereas the calculation is for its best site. The 12 chances that H₂ or CH₄ reacts at a collision with a metal were 1.6 decades off, too high in 12, which passes (rev-vdW-DF2 was 1.0 decades off, too high in 10, and passes). The 43 full layers' densities were 27% off, which misses. On metals the outcome was right for 42 of 43 molecules that react on heating, and 18 of 27 that leave whole, which misses. Another 5 of its slowest cases hadn't ended. No rate was checked for a precursor of Mo, Ru or Hf, on a native oxide, or for any precursor on a layer.", "Of 30 random early layers that were searched again, twice as hard and from another seed, 28 (nine on conductors) were compared in r²SCAN+rVV10, as the other two had since been given another form. The full layer's count changed in 10 (36%), by one molecule in seven and by two in three, so its density is rough. At the same coverage the mean energy of adding moved by 0.05 eV on average (4% of its mean size), either way. The first molecule's moved by over 0.1 eV in five, and by 0.69 eV (32%) at most.", "A real native oxide is disordered, can have Cu(II) at its top, and has the metal beneath it. This slab has none of those, and no Cu that lacks a bond.", "Every molecule takes one form, that of the first on the clean face, and counts only if it lies about as close to the face as that. Later reactions, such as further bonds to the face or cross-links, are left out, as are the barriers to adding each molecule. The cell holds a whole number of molecules, so the density comes in steps of 0.70 per nm². A real layer has disorder and gaps that so small a cell can't show.", "Energies are electronic ones, extrapolated to no smearing, with no zero-point, thermal or entropy terms and no spin–orbit coupling. They hold for this slab and coverage, and the slab's size wasn't varied for this case.", "These are calculated steps on ideal slabs, and no forecast of whether or where a film grows, even where the methods agree. A rule that we built on such steps called 22 of 50 published cases of selective deposition rightly (44%), where always saying “no selectivity” gets 25."], "coverages": {"about": "An energy of adding is the equation's, for each molecule that was added since the row before, and is negative where that is favourable. Heights are those of each molecule's top atom above the clean face's four highest heavy atoms. The hidden share and the widest opening (a circle's diameter) are of the molecules' van der Waals spheres, seen from straight above. The spacing is the mean distance to the nearest molecule's foot. Charges are Bader's, for each molecule's largest fragment. All but the energies are r²SCAN+rVV10's.", "in_order": [{"molecules": 0, "per_nm2": 0.0, "protons_on_the_face": {"O–H": 8}, "dipole_e_Å": 0.01, "levels_from_the_vacuum_eV": {"highest_filled": -4.16, "lowest_empty": -3.01}}, {"molecules": 1, "per_nm2": 0.7, "energy_of_adding_eV": {"r²SCAN+rVV10": -0.95, "rev-vdW-DF2": -0.72, "optB88-vdW": -0.93, "HSE06-D3(BJ)": -1.11}, "bonds_to_the_face": {"Si–O": {"for_each_molecule": 1.0, "mean_Å": 1.62}}, "hydrogen_bonds": {"the face's O–H to its O": {"for_each_molecule": 1.0, "mean_Å": 1.92}}, "heights_Å": [3.6], "spacing_Å": 12.0, "hidden_share": 0.34, "widest_opening_Å": 8.8, "charge_e": 0.8, "protons_on_the_face": {"O–H": 7}, "dipole_e_Å": 0.32, "levels_from_the_vacuum_eV": {"highest_filled": -3.77, "lowest_empty": -2.62}}, {"molecules": 2, "per_nm2": 1.4, "bonds_to_the_face": {"Si–O": {"for_each_molecule": 1.0, "mean_Å": 1.63}}, "hydrogen_bonds": {"the face's O–H to its O": {"for_each_molecule": 1.0, "mean_Å": 1.98}}, "heights_Å": [3.7, 3.8], "spacing_Å": 8.0, "hidden_share": 0.7, "widest_opening_Å": 3.0, "charge_e": 0.79, "protons_on_the_face": {"O–H": 6}, "dipole_e_Å": 0.16, "levels_from_the_vacuum_eV": {"highest_filled": -3.97, "lowest_empty": -2.81}}, {"molecules": 3, "per_nm2": 2.1, "is": "the full layer", "bonds_to_the_face": {"Si–O": {"for_each_molecule": 1.0, "mean_Å": 1.62}}, "hydrogen_bonds": {"the face's O–H to its O": {"for_each_molecule": 0.3, "mean_Å": 2.04}}, "heights_Å": [4.0, 4.7, 5.7], "spacing_Å": 5.6, "hidden_share": 0.9, "widest_opening_Å": 1.8, "charge_e": 0.8, "protons_on_the_face": {"O–H": 5}, "dipole_e_Å": 0.45, "levels_from_the_vacuum_eV": {"highest_filled": -3.6, "lowest_empty": -2.45}}, {"molecules": 4, "per_nm2": 2.8, "is": "one more than the full layer", "bonds_to_the_face": {"Si–O": {"for_each_molecule": 1.0, "mean_Å": 1.62}}, "hydrogen_bonds": {"the face's O–H to its O": {"for_each_molecule": 0.8, "mean_Å": 1.82}}, "heights_Å": [4.9, 6.3, 6.3, 6.5], "spacing_Å": 4.9, "hidden_share": 0.96, "widest_opening_Å": 1.0, "charge_e": 0.8, "protons_on_the_face": {"O–H": 4}, "dipole_e_Å": 0.57, "levels_from_the_vacuum_eV": {"highest_filled": -3.45, "lowest_empty": -2.33}}]}, "full_layer": {"criterion": "By our own criterion the layer is full once further molecules would each gain over 0.5 eV less than the first, on average. That is the least limit that we use.", "molecules": 3, "per_nm2": 2.1, "count_by_each_method_among_the_listed_coverages": {"r²SCAN+rVV10": 3, "rev-vdW-DF2": 3, "optB88-vdW": 3, "HSE06-D3(BJ)": 3}}, "values": [{"quantity": "the energy of adding the first molecule", "eV": {"r²SCAN+rVV10": -0.95, "rev-vdW-DF2": -0.72, "optB88-vdW": -0.93, "HSE06-D3(BJ)": -1.11}, "agreement": "The slab's 4 methods with dispersion agree on the sign, and span 0.39 eV, or 41% of r²SCAN+rVV10's value."}, {"quantity": "the mean energy of adding a molecule, up to the full layer", "eV": {"r²SCAN+rVV10": -0.85, "rev-vdW-DF2": -0.66, "optB88-vdW": -0.92, "HSE06-D3(BJ)": -1.02}, "agreement": "The slab's 4 methods with dispersion agree on the sign, and span 0.36 eV, or 42% of r²SCAN+rVV10's value."}], "structure": {"about": "The full layer as r²SCAN+rVV10 relaxed it, in Å, without the hydrogens on carbon. The vacuum lies along +z.", "cell_in_the_plane": [[11.96, 0.0], [0.0, 11.96]], "molecules": ["Si 2.53 11.90 16.62; C 6.60 11.36 17.62; C 5.34 11.96 17.00; C 4.06 11.23 17.43; C -0.07 11.40 17.09; O 1.27 10.93 17.07; C 1.97 13.76 18.44; O 2.18 13.44 17.07", "Si 8.45 5.82 16.57; C 10.96 8.25 18.94; C 10.20 7.73 17.73; C 9.49 6.40 17.99; C 8.93 3.21 17.02; O 7.97 4.25 16.80; C 6.40 7.16 17.66; O 7.10 6.75 16.49", "Si 2.90 5.76 16.54; C 2.87 8.51 19.73; C 2.88 7.19 18.97; C 2.66 7.35 17.46; C 4.59 3.98 17.70; O 4.34 5.10 16.86; C 0.44 5.00 17.31; O 1.79 4.65 17.03"], "atoms_of_the_face_that_they_are_bonded_to": "O 2.77 6.00 14.94; O 2.71 11.96 15.02; O 9.22 5.94 15.14"}, "notes_on_the_results": {"doubts": ["By r²SCAN+rVV10 this form wouldn't be taken up in 100 s at 100 Pa and then stay for a second, between 100 and 300 °C, so the layer may not form."]}, "run_times": ["search for a layer's packing with the learned potential PET-MAD and D3(BJ), 5 runs (141 to 225 atoms): 367 to 1,186 s each on 32 vCPUs (AMD EPYC, Intel Xeon).", "r²SCAN+rVV10 relaxation, with the learned potential PET-MAD choosing the steps, 3 runs (120 to 160 atoms): 26 to 232 s each on 16 vCPUs (AMD EPYC, Intel Xeon).", "r²SCAN+rVV10 single point, with a search for lower electronic states, 7 runs (120 to 200 atoms): 124 to 778 s each on 16 vCPUs (AMD EPYC, Intel Xeon).", "anneals by molecular dynamics, and relaxations with a learned potential, and not DFT, 4 runs (140 to 200 atoms): 146 to 187 s each on one shared H100.", "r²SCAN+rVV10 start of a relaxation, with the learned potential PET-MAD choosing the steps, 20 runs (140 to 200 atoms): 60 to 582 s each on 16 vCPUs (AMD EPYC, Intel Xeon).", "r²SCAN+rVV10 relaxation of a molecule in the DFT code, with the learned potential PET-MAD choosing the steps, 2 runs (6 to 26 atoms): 30 to 137 s each on 8 vCPUs (AMD EPYC, Intel Xeon).", "r²SCAN+rVV10 single point of a molecule in the DFT code, with a search for lower electronic states, 2 runs (6 to 26 atoms): 32 to 79 s each on 8 vCPUs (AMD EPYC).", "search for a layer's weakest molecule with the learned potential PET-MAD and D3(BJ) (183 atoms): 137 s on 16 vCPUs (AMD EPYC).", "rev-vdW-DF2 single point, with a search for lower electronic states, 6 runs (120 to 200 atoms): 80 to 228 s each on 16 vCPUs (AMD EPYC, Intel Xeon).", "optB88-vdW single point, with a search for lower electronic states, 6 runs (120 to 200 atoms): 64 to 556 s each on 16 vCPUs (AMD EPYC, Intel Xeon).", "HSE06-D3(BJ) single point, with a search for lower electronic states (120 atoms): 25 s on one H100.", "HSE06-D3(BJ) single point, with a search for lower electronic states, 5 runs (140 to 200 atoms): 799 to 1,274 s each on 16 vCPUs (AMD EPYC, Intel Xeon).", "rev-vdW-DF2 single point of a molecule in the DFT code, with a search for lower electronic states, 2 runs (6 to 26 atoms): 47 to 65 s each on 8 vCPUs (AMD EPYC, Intel Xeon).", "optB88-vdW single point of a molecule in the DFT code, with a search for lower electronic states, 2 runs (6 to 26 atoms): 48 to 68 s each on 8 vCPUs (Intel Xeon).", "HSE06-D3(BJ) single point of a molecule in the DFT code, with a search for lower electronic states (26 atoms): 10 s on one H200.", "HSE06-D3(BJ) single point of a molecule in the DFT code, with a search for lower electronic states (6 atoms): 79 s on 8 vCPUs (Intel Xeon)."]}